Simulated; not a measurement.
{"material": "Ir(001) on NaF(001) (rock salt structure)", "family": "metal films on oxides and halides", "design": {"metal": "Ir(001)", "substrate": "NaF(001)"}, "interface": "Ir(001) on NaF(001) (rock salt structure)", "metal_structure": "fcc", "model": "A clean film on a clean face, at 0 K. It is strained to a common cell with at least six of its atoms to a layer, and never to a smaller one or a multiple of that, even where the two lattices match, so it usually meets the face at many different sites. The work of adhesion is the work to part them, or twice the metal's surface energy if that is less. The contact angle follows from it by the Young–Dupré equation.", "method": "r²SCAN+rVV10 with PAW at 450 eV, in the DFT code. The learned potential PET-MAD searched for the face's reconstruction and the film's placing, and DFT relaxed the lowest that it found, with the ceramic's lower half held and the film's outer layers rigid. There is no dipole correction. Each material's crystal and surface energy, and an insulator's band edges, were calculated once beforehand, and aren't among this design's timed runs.", "check_against_measurements": {"summary": "The work of adhesion was compared with published wetting, mostly read at second hand (Harding 1970, Ogino 1973, Li 1992, Gladkikh 2015, and others). Nearly all is of liquid drops, whose works were divided by 0.78, the median ratio of the liquids' measured tensions to the calculated surface energies. On 46 pairs, changes were 0.73 J/m² off, against 0.84 for predicting none, but changes of substrate alone were no better than predicting none, and Fe, Co and Ni on silica came out about 1 J/m² too low. So the least change is supported only for a change of metal. A single contact angle, fitted to all pairs, does better, at 0.60. Pairs that reacted in the laboratory were left out, though some are allowed here, such as Ti on MgO. The angle was not scored, and the height and the barrier are unchecked. Three pairs that were found later, on Y₂O₃ and BaTiO₃, were missed by 0.4 to 0.6 J/m², and leave those figures nearly as they are. Only 16 of the listed crystals were compared, so the rest are unchecked, as are films of Sb, Bi and compounds.", "properties": {"work of adhesion": {"bar": "missed, with an error in a change of 0.73 J/m² where at most 0.45 was allowed, and 73% of signs right where 80% were needed", "least_change_taken_as_resolved": "0.8 J/m²"}}, "failed": {"a work of adhesion's change between two substrates": "an error in a change of 0.68 J/m², against a bar of 0.45 and 0.60 for predicting no change"}}, "work_of_adhesion_J_per_m2": 0.47, "work_to_part_J_per_m2": 0.47, "work_to_part_before_sides_relax_J_per_m2": 0.6, "work_to_part_by_PET_MAD_J_per_m2": 0.11, "contact_angle_degrees": 150, "metal_surface_energy_J_per_m2": 3.55, "ceramic_surface_energy_mean_of_both_faces_J_per_m2": 0.44, "first_layer_above_highest_ceramic_atom_angstrom": 2.28, "first_layer_to_nearest_ceramic_atom": {"Ir–F": {"least_angstrom": 2.15, "mean_angstrom": 3.32}, "Ir–Na": {"least_angstrom": 3.14, "mean_angstrom": 3.35}}, "in_the_top_angstrom_of_a_cell_of_the_bare_face": "1 F and 1 Na", "area_angstrom2": 94.0, "film_principal_strains": [-0.0082, -0.0082], "angle_as_laid_between_film_shortest_in_plane_bond_and_face_shortest_repeat_degrees": 33.7, "k_mesh": [3, 3, 1], "electron_barrier_with_HSE06_edges_eV": 4.85, "ceramic_HSE06_gap_on_its_mesh_eV": 8.73, "barrier_range_over_the_middle_atoms_eV": 0.6, "barrier_definition": "The bulk's HSE06 conduction edge, lined up on the electrostatic potential at the slab's middle atoms, less the slab's r²SCAN+rVV10 Fermi level. The range is the span of those atoms' line-ups. That span is between single sites of a thin, relaxed slab, and isn't the mean's error. In 173 test designs the innermost atoms alone moved the mean by at most about 0.25 eV.", "bulk_HSE06_and_r2SCAN_edges_seconds_on_16_CPUs": 4, "structure_relaxed_by_PET_MAD": {"cell_angstrom": [[9.696, 0.0, 0.0], [0.0, 9.696, 0.0], [0.0, 0.0, 26.806]], "elements": ["F", "F", "F", "F", "F", "F", "F", "F", "F", "Na", "Na", "Na", "Na", "Na", "Na", "Na", "Na", "Na", "F", "F", "F", "F", "F", "F", "F", "F", "F", "Na", "Na", "Na", "Na", "Na", "Na", "Na", "Na", "Na", "F", "F", "F", "F", "F", "F", "F", "F", "F", "Na", "Na", "Na", "Na", "Na", "Na", "Na", "Na", "Na", "F", "F", "F", "F", "F", "F", "F", "F", "F", "Na", "Na", "Na", "Na", "Na", "Na", "Na", "Na", "Na", "Ir", "Ir", "Ir", "Ir", "Ir", "Ir", "Ir", "Ir", "Ir", "Ir", "Ir", "Ir", "Ir", "Ir", "Ir", "Ir", "Ir", "Ir", "Ir", "Ir", "Ir", "Ir", "Ir", "Ir", "Ir", "Ir", "Ir", "Ir", "Ir", "Ir", "Ir", "Ir", "Ir", "Ir", "Ir", "Ir", "Ir", "Ir", "Ir", "Ir", "Ir", "Ir", "Ir", "Ir", "Ir", "Ir", "Ir", "Ir", "Ir", "Ir", "Ir", "Ir"], "positions_angstrom": [[1.618, 1.613, 5.5], [1.618, 4.845, 5.5], [1.618, 8.077, 5.5], [4.85, 1.613, 5.5], [4.85, 4.845, 5.5], [4.85, 8.077, 5.5], [8.082, 1.613, 5.5], [8.082, 4.845, 5.5], [8.082, 8.077, 5.5], [0.001, 9.692, 5.533], [0.001, 3.228, 5.533], [0.001, 6.46, 5.533], [3.233, 9.692, 5.533], [3.233, 3.228, 5.533], [3.233, 6.46, 5.533], [6.465, 9.692, 5.533], [6.465, 3.228, 5.533], [6.465, 6.46, 5.533], [0.0, 0.0, 7.819], [0.0, 3.232, 7.819], [0.0, 6.464, 7.819], [3.232, 0.0, 7.819], [3.232, 3.232, 7.819], [3.232, 6.464, 7.819], [6.464, 0.0, 7.819], [6.464, 3.232, 7.819], [6.464, 6.464, 7.819], [1.616, 1.616, 7.819], [1.616, 4.848, 7.819], [1.616, 8.08, 7.819], [4.848, 1.616, 7.819], [4.848, 4.848, 7.819], [4.848, 8.08, 7.819], [8.08, 1.616, 7.819], [8.08, 4.848, 7.819], [8.08, 8.08, 7.819], [1.617, 1.614, 10.121], [1.616, 4.849, 10.113], [1.617, 8.085, 10.119], [4.88, 1.587, 10.172], [4.852, 4.849, 10.12], [4.879, 8.113, 10.171], [8.05, 1.587, 10.17], [8.077, 4.849, 10.121], [8.05, 8.111, 10.169], [0.007, 0.0, 10.121], [0.002, 3.236, 10.124], [0.003, 6.461, 10.122], [3.223, 0.001, 10.124], [3.227, 3.236, 10.123], [3.227, 6.46, 10.122], [6.464, 0.0, 10.035], [6.462, 3.24, 10.124], [6.462, 6.457, 10.123], [-0.026, 0.005, 12.406], [0.013, 3.243, 12.401], [0.008, 6.456, 12.398], [3.258, 0.002, 12.407], [3.227, 3.247, 12.399], [3.221, 6.46, 12.397], [6.465, -0.011, 13.236], [6.463, 3.208, 12.409], [6.467, 6.494, 12.406], [1.626, 1.615, 12.438], [1.616, 4.85, 12.458], [1.606, 8.085, 12.435], [4.806, 1.673, 12.488], [4.851, 4.86, 12.44], [4.791, 8.04, 12.487], [8.137, 1.658, 12.484], [8.077, 4.842, 12.437], [8.121, 8.025, 12.484], [17.658, 2.218, 15.601], [11.673, 2.936, 15.592], [9.438, 4.425, 15.591], [15.404, 3.679, 15.581], [13.162, 5.173, 15.593], [10.926, 6.661, 15.591], [8.72, 8.138, 15.599], [16.89, 5.916, 15.581], [14.638, 7.379, 15.598], [12.418, 8.904, 15.582], [10.181, 0.694, 15.58], [16.144, 9.645, 15.459], [13.88, 1.462, 15.6], [8.298, 0.322, 17.424], [12.041, 1.068, 17.459], [9.813, 2.56, 17.45], [15.778, 1.799, 17.424], [13.54, 3.314, 17.45], [11.299, 4.8, 17.459], [9.059, 6.288, 17.45], [17.263, 4.06, 17.458], [15.032, 5.543, 17.459], [12.787, 7.041, 17.449], [10.558, 8.532, 17.459], [16.516, 7.804, 17.42], [14.301, 9.279, 17.422], [17.638, 2.191, 19.389], [11.672, 2.936, 19.389], [9.434, 4.428, 19.389], [15.401, 3.682, 19.389], [13.164, 5.174, 19.389], [10.926, 6.666, 19.389], [8.688, 8.157, 19.389], [16.893, 5.92, 19.389], [14.655, 7.411, 19.389], [12.418, 8.903, 19.389], [10.18, 0.699, 19.389], [16.147, 9.649, 19.389], [13.909, 1.445, 19.389], [8.316, 0.326, 21.306], [12.045, 1.072, 21.306], [9.807, 2.564, 21.306], [15.774, 1.818, 21.306], [13.536, 3.309, 21.306], [11.299, 4.801, 21.306], [9.061, 6.293, 21.306], [17.266, 4.055, 21.306], [15.028, 5.547, 21.306], [12.791, 7.039, 21.306], [10.553, 8.53, 21.306], [16.52, 7.784, 21.306], [14.282, 9.276, 21.306]]}, "structure_relaxed_by_DFT": {"cell_angstrom": [[9.696, 0.0, 0.0], [0.0, 9.696, 0.0], [0.0, 0.0, 26.806]], "elements": ["F", "F", "F", "F", "F", "F", "F", "F", "F", "Na", "Na", "Na", "Na", "Na", "Na", "Na", "Na", "Na", "F", "F", "F", "F", "F", "F", "F", "F", "F", "Na", "Na", "Na", "Na", "Na", "Na", "Na", "Na", "Na", "F", "F", "F", "F", "F", "F", "F", "F", "F", "Na", "Na", "Na", "Na", "Na", "Na", "Na", "Na", "Na", "F", "F", "F", "F", "F", "F", "F", "F", "F", "Na", "Na", "Na", "Na", "Na", "Na", "Na", "Na", "Na", "Ir", "Ir", "Ir", "Ir", "Ir", "Ir", "Ir", "Ir", "Ir", "Ir", "Ir", "Ir", "Ir", "Ir", "Ir", "Ir", "Ir", "Ir", "Ir", "Ir", "Ir", "Ir", "Ir", "Ir", "Ir", "Ir", "Ir", "Ir", "Ir", "Ir", "Ir", "Ir", "Ir", "Ir", "Ir", "Ir", "Ir", "Ir", "Ir", "Ir", "Ir", "Ir", "Ir", "Ir", "Ir", "Ir", "Ir", "Ir", "Ir", "Ir", "Ir", "Ir"], "positions_angstrom": [[1.618, 1.613, 5.5], [1.618, 4.845, 5.5], [1.618, 8.077, 5.5], [4.85, 1.613, 5.5], [4.85, 4.845, 5.5], [4.85, 8.077, 5.5], [8.082, 1.613, 5.5], [8.082, 4.845, 5.5], [8.082, 8.077, 5.5], [0.001, 9.692, 5.533], [0.001, 3.228, 5.533], [0.001, 6.46, 5.533], [3.233, 9.692, 5.533], [3.233, 3.228, 5.533], [3.233, 6.46, 5.533], [6.465, 9.692, 5.533], [6.465, 3.228, 5.533], [6.465, 6.46, 5.533], [0.0, 0.0, 7.819], [0.0, 3.232, 7.819], [0.0, 6.464, 7.819], [3.232, 0.0, 7.819], [3.232, 3.232, 7.819], [3.232, 6.464, 7.819], [6.464, 0.0, 7.819], [6.464, 3.232, 7.819], [6.464, 6.464, 7.819], [1.616, 1.616, 7.819], [1.616, 4.848, 7.819], [1.616, 8.08, 7.819], [4.848, 1.616, 7.819], [4.848, 4.848, 7.819], [4.848, 8.08, 7.819], [8.08, 1.616, 7.819], [8.08, 4.848, 7.819], [8.08, 8.08, 7.819], [1.615, 1.609, 10.118], [1.616, 4.848, 10.1], [1.615, 8.086, 10.118], [4.88, 1.583, 10.171], [4.854, 4.847, 10.118], [4.881, 8.111, 10.17], [8.047, 1.583, 10.172], [8.073, 4.847, 10.119], [8.048, 8.113, 10.171], [0.009, -0.0, 10.129], [0.004, 3.236, 10.118], [0.004, 6.46, 10.118], [3.224, -0.001, 10.128], [3.228, 3.236, 10.117], [3.228, 6.459, 10.117], [6.463, -0.001, 10.024], [6.463, 3.24, 10.129], [6.464, 6.455, 10.128], [-0.027, 0.007, 12.413], [0.008, 3.25, 12.372], [0.018, 6.456, 12.371], [3.259, -0.007, 12.407], [3.214, 3.24, 12.368], [3.224, 6.446, 12.367], [6.459, -0.02, 13.26], [6.456, 3.202, 12.411], [6.47, 6.487, 12.408], [1.623, 1.62, 12.44], [1.617, 4.847, 12.439], [1.61, 8.074, 12.441], [4.796, 1.676, 12.486], [4.843, 4.854, 12.44], [4.787, 8.029, 12.484], [8.141, 1.666, 12.484], [8.084, 4.842, 12.44], [8.129, 8.018, 12.483], [17.648, 2.203, 15.571], [11.667, 2.932, 15.55], [9.429, 4.426, 15.548], [15.395, 3.683, 15.538], [13.162, 5.169, 15.55], [10.925, 6.664, 15.548], [8.7, 8.14, 15.57], [16.892, 5.913, 15.54], [14.639, 7.393, 15.568], [12.411, 8.896, 15.541], [10.181, 0.698, 15.538], [16.144, 9.646, 15.411], [13.89, 1.454, 15.569], [8.297, 0.32, 17.369], [12.039, 1.066, 17.394], [9.809, 2.557, 17.388], [15.773, 1.799, 17.37], [13.537, 3.31, 17.387], [11.296, 4.798, 17.391], [9.056, 6.284, 17.388], [17.259, 4.054, 17.393], [15.028, 5.542, 17.394], [12.783, 7.038, 17.388], [10.552, 8.53, 17.394], [16.513, 7.798, 17.369], [14.296, 9.276, 17.369], [17.636, 2.188, 19.332], [11.669, 2.934, 19.332], [9.432, 4.425, 19.332], [15.398, 3.679, 19.332], [13.161, 5.171, 19.332], [10.923, 6.663, 19.332], [8.686, 8.154, 19.332], [16.89, 5.917, 19.332], [14.652, 7.408, 19.332], [12.415, 8.9, 19.332], [10.177, 0.696, 19.332], [16.144, 9.646, 19.332], [13.907, 1.442, 19.332], [8.313, 0.323, 21.249], [12.042, 1.069, 21.249], [9.804, 2.561, 21.249], [15.771, 1.815, 21.249], [13.534, 3.306, 21.249], [11.296, 4.798, 21.249], [9.059, 6.29, 21.249], [17.263, 4.052, 21.249], [15.025, 5.544, 21.249], [12.788, 7.036, 21.249], [10.55, 8.527, 21.249], [16.517, 7.782, 21.249], [14.28, 9.273, 21.249]]}, "notes_on_the_results": {"warnings": ["The ceramic's highest atom, from which the height is taken, is one F that stands 0.85 Å higher than the top of the bare face. It needn't have risen alone."]}, "run_times": ["search of a film's placings with PET-MAD (124 atoms): 105 s on 16 vCPUs (AMD EPYC).", "r²SCAN+rVV10 relaxation of a slab, 5 runs (52 to 124 atoms): 33 to 278 s each on 16 vCPUs (AMD EPYC, Intel Xeon).", "r²SCAN+rVV10 levels of a slab (124 atoms): 326 s on 16 vCPUs (Intel Xeon)."]}